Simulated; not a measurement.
{"formula": "Ag2AuSiS4", "space_group": "I-42m", "property": "surface energy and work function", "of": {"face": "(1 0 1)", "terminations": ["S, with Ag at 0.41 Å beneath it as cut", "Au, with S at 0.84 Å beneath it as cut"]}, "method": {"name": "r²SCAN on a slab", "program": "dft", "known_error": "In our r²SCAN tests, work functions were 0.2 eV too low on average and up to 0.7 (37 faces of 16 crystals), and five elements' mean surface energies within 21% of measurement; compounds' are untested."}, "notes": ["The surface stress is rough: in our test on one face of a metal, it went from 0.8 to 1.9 N/m with the mesh and the thickness.", "The cut breaks 5.8 Ag–S (2.53 Å) and 5.8 Au–S (2.50 Å) bonds per nm², for the two new faces together.", "The slab's two sides differ, so its energy and stress are their means, and any pair of numbers is in the order of the terminations.", "The slab is bare and stoichiometric. A learned potential (PET-OMat) chose its cut and starting positions, from which r²SCAN relaxed it, with its middle held. A reconstruction may have been missed, and no other thickness was tried.", "The values leave out spin–orbit coupling."], "caution": "Some of these results are doubtful; see the notes after them.", "structure": {"cell": {"a": 5.549, "c": 11.182}, "sites": [["Ag", "4d", 0, 0.5, 0.25], ["Au", "2a", 0, 0, 0], ["Si", "2b", 0, 0, 0.5], ["S", "8i", 0.2224, 0.2224, 0.3908]], "relaxed_in": "r²SCAN", "starting_structure": "a calculated one from the Alexandria database", "slab": {"atoms": 24, "thickness_A": 14.9, "surface_cell": {"a": 5.55, "b": 6.83, "gamma": 114.0}}}, "values": {"mean_surface_energy_J_per_m2": 0.25, "work_function_eV": [6.4, 5.6], "mean_tensile_surface_stress_averaged_over_directions_N_per_m": -0.2, "outer_atoms_move_out_from_slab_middle_A": [{"S": 0.01}, {"Au": -0.93}]}, "ground_state": {"method": "r²SCAN", "program": "dft", "energy_above_hull_meV_per_atom": 92, "magnetic_order": "none"}, "notes_on_the_results": {"notes": ["Relaxing moves Au atoms by up to 1.0 Å, so the values are of a face that has rearranged, and may no longer end as it was cut.", "The atoms of so soft a crystal can stay where the learned potential left them, with forces under the limit, so the outer atoms' moves are unsure.", "Another cut of this face gives 0.22 J/m², as the mean of its two sides.", "Another cut of this face, which the learned potential puts about as low or lower, wasn't calculated to the end or failed a check."]}, "run_times": {"this_property": ["The learned potential PET-OMat, first guess at the structure, which DFT may not use (8 atoms): 10 s on 4 vCPUs (AMD EPYC).", "The learned potential PET-OMat, screening and relaxations of candidate slabs, 3 runs (at most 112 atoms): from 51 s (1 face) to 4.6 min (12 faces) on 16 vCPUs (Intel Xeon), summing to 6.5 min.", "r²SCAN relaxation in a fixed cell, 6 runs (cell with vacuum): from 36 s (24 atoms, 49 k-points, 5 steps) to 2.4 min (48 atoms, 21 k-points, 15 steps) on 16 vCPUs, summing to 7.6 min.", "r²SCAN single point, 8 runs: from 32 s (24 atoms, 80 k-points, cell with vacuum) to 2.5 min (16 atoms, 672 k-points) on 16 vCPUs, summing to 9.2 min.", "r²SCAN single point, 3 runs (8 atoms): from 2.5 min (1,088 k-points) to 4.2 min (1,120 k-points) on 4 vCPUs (Intel Xeon), summing to 9.4 min.", "Together these used 6.9 vCPU-hours.", "These runs were for 6 cuts of its faces together."]}}